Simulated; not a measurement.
{"formula": "Ni(VO)2(PO4)2·4H2O", "space_group": "I4/m", "property": "vacancy", "of": {"defect": "H vacancy", "charge": 0}, "method": {"name": "r²SCAN+U (U = 2.4 eV on Ni and 1 eV on V) supercell, relaxed in a fixed cell", "program": "dft", "known_error": ""}, "notes": ["It is in a ferromagnetic supercell of 135 atoms that repeats every 11.9 Å.", "In the compound the chemical potential of H is at most its element's, and wherever it is lower, the vacancy costs less by as much.", "Only the neutral defect was calculated, though in a crystal with a gap a charged one may cost less.", "The remaining notes are on the crystal's structure and ground state.", "In our tests on oxides, the gap in r²SCAN with a U missed measured ones by 0.5 eV on average, and was about as often too wide as too narrow.", "r²SCAN+U can choose the wrong magnetic order, or give one to a crystal that really has none."], "caution": "The crystal's structure or ground state is in some doubt; see the notes after the results.", "values": {"formation_energy_with_its_atom_put_in_its_element_eV": 3.02, "element_as": "H₂ molecules", "change_of_net_moment_muB": -1.0}, "structure": {"cell": {"a": 6.242, "c": 13.286}, "sites": [["Ni", "2a", 0, 0, 0], ["V", "4e", 0, 0, 0.2758], ["H", "16i", 0.1505, 0.3177, 0.4405], ["P", "4d", 0, 0.5, 0.25], ["O", "4e", 0, 0, 0.1551], ["O", "8h", 0.2005, 0.7407, 0], ["O", "16i", 0.0257, 0.3026, 0.3184]], "relaxed_in": "r²SCAN+U (U = 2.4 eV on Ni and 1 eV on V)", "starting_structure": "a calculated one from the Materials Project"}, "ground_state": {"method": "r²SCAN+U", "program": "dft", "energy_above_hull_meV_per_atom": 0, "magnetic_order": "ferromagnetic", "kind_of_order_is_decided_in_this_method": false}, "notes_on_the_results": {"notes": ["Relaxing moves the nearest atom, O, by 0.19 Å outwards. The distances that shorten by 0.4 Å or more, to under 3.6 Å, are 1 H–O from 3.30 to 2.48 Å, 1 H–P from 4.37 to 3.55 Å, 1 H–O from 3.77 to 3.27 Å, 1 H–O from 3.97 to 3.41 Å, 1 H–O from 4.13 to 3.46 Å, 1 H–H from 3.35 to 2.91 Å and 1 more, which may include new bonds. One further H atom moves by 0.9 Å.", "The crystal's gap in r²SCAN+U is 2.19 eV, and the vacancy leaves 1.0 empty states about 0.2 eV above the valence band. Further empty levels lie down to about 0.2 eV under the conduction band.", "If H's charge in the crystal is +1, as was assumed, its vacancy leaves one hole. A U can hold it on single atoms, so relaxations were started with it on chosen atoms, and with none chosen. In the lowest, no single atom with a U takes up much of it. Of the three starts, one ended in that state. The start on 1 V at 3.1 Å ended with it partly on 1 V at 3.1 Å, 0.02 eV higher, and with a net moment of 20.1 μB in the cell against the lowest's 19.0. The start with none chosen ended with it partly on 1 V at 3.1 Å, 0.02 eV higher, and with a net moment of 20.1 μB in the cell against the lowest's 19.0. No start put a hole on an anion. Other placements may be lower.", "A learned potential (PET-OMat) gave DFT its first guess, and found no other low minimum by pushing the atoms around this vacancy.", "The remaining notes are on the crystal's structure and ground state.", "The magnetic order is undecided, since the lowest states are too close to rank with confidence.", "The gap depends on the order: in r²SCAN+U and on the same k-points, another state, with opposed spins and no net moment, has a gap that is 0.20 eV wider."]}, "run_times": {"this_property": ["The learned potential PET-OMat, relaxations of a supercell with a vacancy (134 atoms, 1 defect position): 3.7 min on 16 vCPUs (AMD EPYC).", "r²SCAN+U single point, 3 runs (spin-polarised): from 11 s (27 atoms, 80 k-points) to 3.1 min (134 atoms, 16 k-points) on 16 vCPUs (Intel Xeon), summing to 4.5 min.", "r²SCAN+U single point (27 atoms, 20 k-points, spin-polarised): 6 s on 4 vCPUs (AMD EPYC).", "r²SCAN+U relaxation in a fixed cell, 4 runs (4 k-points, spin-polarised): from 90 s (135 atoms, 5 steps) to 6.7 min (134 atoms, 20 steps) on 16 vCPUs (Intel Xeon), summing to 12 min.", "Together these used 5.5 vCPU-hours.", "Its runs, timed or not, include those on the perfect crystal, but not any shared ones behind its element's energy."]}}